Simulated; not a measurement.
{"formula": "La6Sb2AsSe3", "space_group": "C2/m", "property": "optical response and colour of a metal", "method": {"name": "r²SCAN+rVV10", "program": "dft", "known_error": "In our tests on 21 metals, its reflectance near 633 nm missed the measured one by 4 percentage points in the median, but by 19 to 28 in copper, TiN and AuAl₂, and in an earlier test by 38 in VN."}, "notes": ["The spectrum is that of independent particles, without local fields or spin–orbit coupling. The free electrons' damping isn't calculated, but taken as 0.1 eV. The transitions between bands are smeared by 0.1 eV, and their lifetimes, which would smooth peaks and dips, are left out.", "A reflectance is a flat surface's at normal incidence, and the colour is that of its mirror reflection in daylight. They and ε are means over polarisations. The film is free-standing and has that mean ε, and the sunlight is AM1.5G. The sphere is far smaller than the wavelength, and a value for a range is a mean over photon energy.", "r²SCAN+rVV10 misplaces the f levels of La, so the transitions from or to them are unreliable.", "The lowest plasmon is taken as the first energy at which ε₁ rises through zero with an ε₂ under 2, or under 5 if that zero is sharp. The strongest peak of energy loss can lie far higher."], "values": {"unscreened_plasma_energy_of_free_electrons_eV": 3.37, "least_unscreened_plasma_energy_over_polarisations_eV": 3.14, "polarisation_of_plasmon_and_onset": "in the direction in which the crystal conducts best", "lowest_plasmon_eV": 1.34, "interband_onset_eV": null, "width_of_clear_window_above_plasmon_eV": 0.31, "reflectance_percent": {"450 nm": 29, "550 nm": 29, "633 nm": 25, "650 nm": 24}, "permittivity_at_633_nm": {"ε1": 7.5, "ε2": 4.0}, "interband_ε2": {"0.5 eV": 10, "0.75 eV": 2.7, "1 eV": 1.2, "1.25 eV": 0.74, "1.5 eV": 0.67, "2 eV": 4.2, "3 eV": 6.9, "5 eV": 7.5}, "colour_CIELAB": {"L*": 60, "a*": -4, "b*": -1, "C*": 4}, "sunlight_absorbed_by_an_opaque_piece_percent": 60, "daylight_through_a_10_nm_film_percent": 54, "width_of_hyperbolic_range_eV": 0.0, "absorption_of_a_small_sphere_in_water_um2_per_um3": {"400 to 700 nm": 11, "700 to 1350 nm": 17}, "mean_interband_ε2_from_800_to_2500_nm": 2.2}, "structure": {"cell": {"a": 19.239, "b": 4.427, "c": 8.832, "beta": 102.88}, "sites": [["La", "4i", 0.1631, 0, 0.0746], ["La", "4i", 0.1637, 0, 0.5899], ["La", "4i", 0.4973, 0, 0.2399], ["Sb", "4i", 0.3336, 0, 0.6663], ["As", "2a", 0, 0, 0], ["Se", "2c", 0, 0, 0.5], ["Se", "4i", 0.3318, 0, 0.1653]], "relaxed_in": "r²SCAN+rVV10", "starting_structure": "a calculated one from the Alexandria database"}, "ground_state": {"method": "r²SCAN+rVV10", "program": "dft", "energy_above_hull_meV_per_atom": 15, "magnetic_order": "none"}, "notes_on_the_results": {"notes": ["The free electrons' plasma energy is 3.37 eV (3.7 at 16° from a, 3.2 along b and 3.1 at 29° from c). The plasmon is given for light polarised in the direction in which the crystal conducts best. With the transitions between bands, the lowest plasmon lies at 1.34 eV, where that polarisation's ε₁ rises through zero and ε₂, with the free electrons' part, is 1.1.", "Up to 8 eV, the mean ε₂ of the transitions between bands has a local peak of 8.6 at 5.7 eV. For light polarised in the direction in which the crystal conducts best, the ε₂ of the transitions between bands is already over 1 at 0.3 eV, the lowest energy that is looked at, so no onset is given. But it falls under 1 higher up. Counting only energies below 5 eV, it stays there longest from 0.95 eV, and that stretch ends at 1.65 eV. It stays under 1 from the plasmon up to 1.65 eV, which is a clear window of 0.31 eV.", "At 633 nm, depending on the polarisation, the reflectance runs from 24 to 26%, a contrast of 2 points.", "Between 0.5 and 5 eV, a small sphere of it in water absorbs with its most prominent peak at 1.18 eV, where its cross-section for each volume is 82 μm² per μm³ and ε is −3.5 + 1.5i. The sphere's plasmon needs ε₁ near −3.5 and a small ε₂.", "From 6.47 eV to 6.70 eV, ε₁ is negative for one polarisation and positive for another. But to count as hyperbolic it has to be larger in size than ε₂ in both, and no such range is 0.05 eV wide. Within that stretch it comes nearest at 6.61 eV, where ε is −0.91 + 8.1i at 49° from a and 0.98 + 8.1i at 36° from c."]}, "run_times": {"this_property": ["r²SCAN+rVV10 single point with independent-particle optics (12 atoms, 200 k-points, 100-point k-mesh for the optics, 252 bands, k·p interpolation between the k-points): 1.9 min on 16 vCPUs (AMD EPYC)."]}}